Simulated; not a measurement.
{"formula": "Cs2Au3Tl", "space_group": "Pmma", "property": "Mössbauer parameters", "of": {"nucleus": "197Au"}, "method": {"name": "r²SCAN", "program": "dft", "known_error": "Those of linear gold(I) were 11 to 38% too small, and those of square-planar gold(III) up to 1.9 mm/s off, most of all where the measured one is near zero."}, "notes": ["Spin–orbit coupling is left out, which can move the gradients at and beside Au and Tl. In our tests it moved some heavy elements' by next to nothing, and Bi's in Bi₂Se₃ by over half.", "The line was fitted to shifts from −1.47 to +2.45 mm/s, so one outside that range may be further off."], "values": {"sites": {"Au1": {"isomer_shift_mm_per_s": null, "quadrupole_splitting_mm_per_s": -2.58, "Vzz_1e21_V_per_m2": -24.3, "asymmetry": 0.15, "Vzz_axis": "at 40° to its shortest bond (to Au)"}, "Au2": {"isomer_shift_mm_per_s": null, "quadrupole_splitting_mm_per_s": -2.98, "Vzz_1e21_V_per_m2": -28.0, "asymmetry": 0.05, "Vzz_axis": "towards a neighbouring Tl"}}}, "structure": {"cell": {"a": 5.907, "b": 6.972, "c": 9.245}, "sites": [["Cs", "2e", 0.25, 0, 0.3709], ["Cs", "2f", 0.25, 0.5, 0.1338], ["Au", "2a", 0, 0, 0], ["Au", "4k", 0.25, 0.2063, 0.7888], ["Tl", "2f", 0.25, 0.5, 0.5804]], "relaxed_in": "r²SCAN", "starting_structure": "a calculated one, made by putting other elements into a structure from the Materials Project or the Crystallography Open Database and relaxing it with the learned potential PET-OMat"}, "ground_state": {"method": "r²SCAN", "program": "dft", "energy_above_hull_meV_per_atom": 0, "magnetic_order": "none"}, "notes_on_the_results": {"notes": ["The parameters are for atoms at rest. Velocities are for the γ ray of 77.3 keV. The splitting has the sign of eQVzz, for the ground level's tabulated quadrupole moment Q of +547 mb (Stone, IAEA, INDC(NDS)-0833, 2021). A site's number counts its element's sites in the structure's order.", "At Au1 the isomer shift comes out as +3.19 mm/s.", "At Au2 the isomer shift comes out as +5.26 mm/s.", "By Löwdin's projections in the DFT code, Au1's d orbitals hold 9.75 electrons, and dxy + dx²−y² − (dxz + dyz)/2 − dz² is +0.05, with z along the axis of Vzz; Au2's d orbitals hold 9.74 electrons, and dxy + dx²−y² − (dxz + dyz)/2 − dz² is +0.06, with z along the axis of Vzz. These counts move charge from anions to cations, so they compare only between sites with like neighbours, and to about 0.03 electron. A positive imbalance makes Vzz more positive, but uneven p orbitals, which aren't counted, often outweigh it.", "The isomer shift is against a source in Pt, from the density at the nucleus by a straight line that is fitted to the measured shifts of 12 sites. It misses those by nearly a fifth of their range, so the shift isn't given as a value."]}, "run_times": {"this_property": ["r²SCAN single point with electric field gradients (12 atoms, 480 k-points): 75 s on 4 vCPUs (Intel Xeon).", "r²SCAN single point with electric field gradients on a coarser k-mesh as a check (12 atoms, 240 k-points): 28 s on 4 vCPUs (Intel Xeon).", "r²SCAN single point (12 atoms, 240 k-points): 38 s on 16 vCPUs (Intel Xeon).", "Together these used 17 vCPU-minutes."]}}